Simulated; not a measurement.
{"formula": "TiFePt3", "space_group": "C2/c", "property": "Bader charges", "method": {"name": "r²SCAN, with Bader's analysis of the density", "program": "our DFT code", "known_error": "In our tests on over 100 crystals, our DFT code's and VASP's mean charges of an element differed by 0.01 e in the median, and by about 0.3 e at most, in perchlorates, where our DFT code's match a calculation with all the electrons."}, "notes": ["Sites are numbered by element in the order of the structure's list, and are given only where an element's atoms differ by 0.05 e or more.", "A Bader charge is not an oxidation state: in a salt it's usually smaller, and in an alloy it also counts how the atoms share the space.", "Our own script averages the atoms' charges, and gives any maximum of the density on a bond between two like atoms of a non-metal or metalloid to those atoms.", "Electrons between the atoms, as in an electride, count as an atom's unless the density has a maximum there.", "The values leave out spin–orbit coupling.", "The remaining notes are on the crystal's structure and ground state.", "r²SCAN puts the magnetic metals Cr, Fe and Co too low in energy beside many of their compounds, so one that has been made can seem unstable, most of all where that element is among its competing phases.", "r²SCAN can give a metal moments that are too large, or that the real one lacks, and can choose the wrong order."], "structure": {"cell": {"a": 4.676, "b": 14.18, "c": 4.668, "beta": 107.61}, "sites": [["Ti", "4e", 0, 0.1465, 0.25], ["Fe", "4e", 0, 0.3553, 0.25], ["Pt", "4e", 0, 0.5548, 0.25], ["Pt", "4e", 0, 0.7486, 0.25], ["Pt", "4e", 0, 0.9433, 0.25]], "relaxed_in": "r²SCAN", "starting_structure": "a calculated one from the Alexandria database"}, "values": {"mean_charges_e": {"Ti": 1.62, "Fe": 0.69, "Pt": -0.77}, "charges_of_unlike_sites_e": {"Pt1": -0.62, "Pt2": -0.99, "Pt3": -0.69}, "mean_basin_volumes_Å3": {"Ti": 8.9, "Fe": 10.6, "Pt": 18.1}}, "ground_state": {"method": "r²SCAN", "program": "our DFT code", "energy_above_hull_meV_per_atom": 72, "magnetic_order": "ferromagnetic"}, "run_times": {"this_property": ["Our DFT code, r²SCAN single point with Bader charges (10 atoms, 756 k-points, spin-polarised): 46 s on 16 vCPUs (AMD EPYC)."]}}